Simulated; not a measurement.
{"formula": "Li2Ti6O13", "space_group": "C2/m", "property": "point defect", "of": {"defect": "C on O's site", "site": ["O", "4i", 0.2958, 0, 0.5725]}, "method": {"name": "HSE06 supercell at one k-point, with the atoms held where r²SCAN left them after a search in PBEsol, and corrected for its size", "program": "VASP 6.6.1, with our DFT code for the band gap and the permittivities, and pydefect 0.10.1 for the correction"}, "notes": ["In such a compound of Ti, HSE06's gap may be too wide as well as too narrow, and the levels' depths err with it.", "The remaining notes are on the crystal's structure and ground state.", "In a wide-gap oxide of Ti, V, Nb, Ta, Mo or W, the gap in r²SCAN is typically 0 to 15% below the measured edge of absorption, by our tests."], "caution": "Some of these results are doubtful; see the notes after them.", "values": {"host_band_gap_eV": 4.63, "stable_charges": [4, -2], "further_charges_may_be_stable": true, "transition_levels": [{"charges": "+4/-2", "above_valence_band_eV": 3.29, "below_conduction_band_eV": 1.34}]}, "structure": {"cell": {"a": 15.377, "b": 3.743, "c": 9.163, "beta": 99.5}, "sites": [["Li", "4i", 0.049, 0, 0.7527], ["Ti", "4i", 0.115, 0, 0.0939], ["Ti", "4i", 0.167, 0, 0.4354], ["Ti", "4i", 0.2295, 0, 0.7711], ["O", "2a", 0, 0, 0], ["O", "4i", 0.0736, 0, 0.2879], ["O", "4i", 0.1292, 0, 0.6129], ["O", "4i", 0.1584, 0, 0.9049], ["O", "4i", 0.2389, 0, 0.2432], ["O", "4i", 0.2958, 0, 0.5725], ["O", "4i", 0.3531, 0, 0.8878]], "relaxed_in": "r²SCAN", "starting_structure": "a measured one from the Crystallography Open Database"}, "ground_state": {"method": "r²SCAN", "program": "our DFT code", "energy_above_hull_meV_per_atom": 27, "magnetic_order": "none"}, "notes_on_the_results": {"notes": ["Charges from +4 to −2 were calculated, in a supercell of 63 atoms whose images lie 9.5 Å apart. There, at one mean-value k-point, away from Γ, VASP relaxed 28 defect structures with PBEsol, and then, with r²SCAN, the best at each charge that the defect held. A relaxation stops, often at its first step in the second functional, once it is predicted to gain under 4 meV more in the first or 8 meV in the second, and that gain is counted. One that runs out of steps may have up to 50 meV left. The size correction (after Kumagai and Oba) uses a static permittivity of 15 to 43 by axis. Of three sites it is on the one that is lowest at a charge of −2, by 0.83 and 1.07 eV in PBEsol. Its other charges were started only there, and on another site its levels may differ. Of the seven sites that O has, only three were calculated.", "VASP then ran HSE06 on seven of the defect's structures and on the perfect cell, with the atoms held. Those are the states that were stable in r²SCAN or might become so, and the hybrid hasn't tested any other charge. The valence-band top is the perfect cell's highest level, moved by r²SCAN's step from its k-point to the true top, and the gap of 4.6 eV is HSE06's by our DFT code.", "As the Fermi level rises through the gap, the defect's charge goes from +4 to −2. (+4/−2) lies 3.29 eV above the valence-band top and 1.34 eV below the conduction-band bottom. It takes more than one electron at once (negative U), and there the charge +3 lies 0.73 eV higher, +2 lies 0.65 eV higher, +1 lies 0.94 eV higher, 0 lies 0.79 eV higher and −1 lies 0.69 eV higher.", "Counting from the valence-band top, the study from r²SCAN's energies, in the same gap, has (+4/−2) at 3.13 eV.", "At a charge of −2, it has 4 Ti at 1.95 to 2.05 Å, where O had 4 Ti at 1.96 to 2.23 Å. At a charge of +4, it has 3 O at 1.37 to 1.43 Å, where O had 4 Ti at 1.96 to 2.23 Å (of which 4 Ti are now 2.46 to 4.03 Å away), and lies 1.7 Å off the site, and 2 O atoms have moved 0.7 Å towards the defect's site.", "No charge more positive than +4 was calculated, though it may reach one, so a level may be missing. Only the nearest neighbours are listed, so longer bonds may be left out."], "on_the_method": {"known_error": "Only two deep acceptors' levels were checked, which were 0.06 and 0.13 eV deeper than measured."}}, "run_times": {"this_property": ["Our DFT code, r²SCAN single point (21 atoms, 36 k-points): 12 s on 4 vCPUs (Intel Xeon).", "Our DFT code, HSE06 single point with band energies (21 atoms, 25 k-points, bands at 5 k-points): 92 s on 16 vCPUs (Intel Xeon).", "Our DFT code, r²SCAN single point with band energies (21 atoms, 80 k-points, bands at 4 k-points): 22 s on 4 vCPUs (Intel Xeon).", "Our DFT code, r²SCAN DFPT Γ-point phonons, permittivity and Born charges with their ground state (21 atoms, 36 k-points, further k-points of its own for the field's response): 48 s on 16 vCPUs (AMD EPYC).", "pydefect, finite-size charge corrections, 34 runs: 2 to 4 s each on 4 vCPUs, summing to 91 s.", "Its runs, timed or not, include those on the perfect crystal, and the semilocal search for the defect's structures."]}}